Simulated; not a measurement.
{"formula": "Sr2PdPt4Si3", "space_group": "P-4m2", "property": "optical response and colour of a metal", "method": {"name": "r²SCAN", "program": "dft", "known_error": "In our tests on 21 metals, its reflectance near 633 nm missed the measured one by 4 percentage points in the median, but by 19 to 28 in copper, TiN and AuAl₂, and in an earlier test by 38 in VN."}, "notes": ["The spectrum is that of independent particles, without local fields or spin–orbit coupling. The free electrons' damping isn't calculated, but taken as 0.1 eV. The transitions between bands are smeared by 0.1 eV, and their lifetimes, which would smooth peaks and dips, are left out.", "A reflectance is a flat surface's at normal incidence, and the colour is that of its mirror reflection in daylight. They and ε are means over polarisations. The film is free-standing and has that mean ε, and the sunlight is AM1.5G. The sphere is far smaller than the wavelength, and a value for a range is a mean over photon energy. The dip is the lowest clear local minimum from 390 to 750 nm, and its place is only rough.", "The lowest plasmon is taken as the first energy at which ε₁ rises through zero with an ε₂ under 2, or under 5 if that zero is sharp. The strongest peak of energy loss can lie far higher. Over 8 eV ε₁ often grazes zero, so the plasmon can be many eV wide, and another zero could have counted. Its energy hasn't been tested against measurement."], "values": {"unscreened_plasma_energy_of_free_electrons_eV": 4.48, "least_unscreened_plasma_energy_over_polarisations_eV": 3.03, "polarisation_of_plasmon_and_onset": "across c", "lowest_plasmon_eV": 14.58, "interband_onset_eV": null, "reflectance_percent": {"450 nm": 52, "550 nm": 52, "633 nm": 55, "650 nm": 56}, "permittivity_at_633_nm": {"ε1": -4.7, "ε2": 14}, "dip_in_reflectance": {"wavelength_nm": 480, "reflectance_percent": 46}, "interband_ε2": {"0.5 eV": 81, "0.75 eV": 37, "1 eV": 26, "1.25 eV": 23, "1.5 eV": 19, "2 eV": 13, "3 eV": 7.4, "5 eV": 5.7}, "plasmonic_quality_−ε1/ε2_at_633_nm": 0.34, "colour_CIELAB": {"L*": 78, "a*": 1, "b*": 3, "C*": 3}, "sunlight_absorbed_by_an_opaque_piece_percent": 38, "daylight_through_a_10_nm_film_percent": 33, "width_of_hyperbolic_range_eV": 0.0, "absorption_of_a_small_sphere_in_water_um2_per_um3": {"400 to 700 nm": 24, "700 to 1350 nm": 6.3}, "mean_interband_ε2_from_800_to_2500_nm": 32}, "structure": {"cell": {"a": 4.315, "c": 10.08}, "sites": [["Sr", "2g", 0, 0.5, 0.2438], ["Pd", "1a", 0, 0, 0], ["Pt", "1c", 0.5, 0.5, 0.5], ["Pt", "1d", 0, 0, 0.5], ["Pt", "2g", 0, 0.5, 0.8528], ["Si", "1b", 0.5, 0.5, 0], ["Si", "2g", 0, 0.5, 0.6199]], "relaxed_in": "r²SCAN", "starting_structure": "a calculated one from the Alexandria database"}, "ground_state": {"method": "r²SCAN", "program": "dft", "energy_above_hull_meV_per_atom": 109, "magnetic_order": "none"}, "notes_on_the_results": {"notes": ["The free electrons' plasma energy is 4.48 eV (5.1 across c and 3.0 along c). The plasmon is given for light polarised across c, where the crystal conducts best. That polarisation's ε₁ first rises through zero at 2.53 eV, but with an ε₂ of 8.6 that is too damped to count as a plasmon. The lowest zero that is sharp, or has little loss, is the plasmon at 14.58 eV.", "For light polarised across c, the ε₂ of the transitions between bands is already over 1 at 0.3 eV, the lowest energy that is looked at, so no onset is given. A clear window, in which it stays under 1 just above the plasmon, is looked for only where the plasmon lies under 5 eV.", "At 633 nm, depending on the polarisation, it reflects 54% across c and 58% along c, a contrast of 3 points by the unrounded values.", "Between 0.5 and 5 eV, a small sphere of it in water absorbs with its most prominent peak at 2.47 eV, where its cross-section for each volume is 27 μm² per μm³ and ε is −1.7 + 8.1i for the polarisation that absorbs most. By 5 eV that cross-section has risen further, to 61. The sphere's plasmon needs ε₁ near −3.5 and a small ε₂.", "From 6.75 eV to 7.96 eV, ε₁ is negative for one polarisation and positive for another, and that is the widest of several such stretches. But to count as hyperbolic it has to be larger in size than ε₂ in both, and no such range is 0.05 eV wide. Within that stretch it comes nearest at 6.96 eV, where ε is 0.68 + 4.5i across c and −0.80 + 5.3i along c."]}, "run_times": {"this_property": ["r²SCAN single point with independent-particle optics (10 atoms, 294 k-points, 147-point k-mesh for the optics, 155 bands, k·p interpolation between the k-points): 2.1 min on 4 vCPUs (Intel Xeon)."]}}